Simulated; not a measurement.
{"formula": "CsCd4As3", "space_group": "P4/mmm", "property": "relaxed structure and formation energy", "method": {"name": "r²SCAN+rVV10", "program": "dft", "known_error": "On compounds with a large volume per atom in our tests, it missed measured formation enthalpies by 0.06 eV per atom and volumes by 1.7% on average. Its competing phases and elements may have used any of our builds. Put on one zero, their energies agreed within 0.13 meV per atom in nine of ten, but about one magnetic run in fifty ended in another state."}, "notes": ["A learned potential took the relaxation's first steps, and DFT finished it. No distortion of lower symmetry was looked for, except any that an order of spins or orbitals brings, so the crystal may be unstable against one.", "The hull is built from a list of measured and predicted phases of these elements, in the same method. Most of those were relaxed by a learned potential and then loosely by DFT, which in a few left the potential's cell as it was.", "A label such as As1 counts that element's sites, in the structure's order.", "The formation energy is relative to bcc Cs, hcp Cd and grey As."], "caution": "Some of these results are doubtful; see the notes after them.", "structure": {"cell": {"a": 4.498, "c": 10.788}, "sites": [["Cs", "1a", 0, 0, 0], ["Cd", "4i", 0, 0.5, 0.3365], ["As", "1b", 0, 0, 0.5], ["As", "2h", 0.5, 0.5, 0.1981]], "relaxed_in": "r²SCAN+rVV10", "before_relaxation": {"source": "a measured one from the Crystallography Open Database", "space_group": "P4/mmm", "cell": {"a": 4.499, "c": 10.787}, "sites": [["Cs", "1a", 0, 0, 0], ["Cd", "4i", 0, 0.5, 0.3368], ["As", "1b", 0, 0, 0.5], ["As", "2h", 0.5, 0.5, 0.1985]]}}, "values": {"formation_energy_eV_per_atom": -0.357, "energy_above_hull_meV_per_atom": 0, "cohesive_energy_eV_per_atom": 2.27, "band_gap_eV": 0.61, "gap_is_direct": true, "least_direct_gap_eV": 0.61, "density_g_per_cm3": 6.14, "volume_Å3_per_atom": 27.28, "magnetic_order": "none", "dimensions_of_bonding": 3, "is_polar": false, "nearest_neighbours_Å": {"Cd–As": 2.7, "Cs–As": 3.83}, "neighbours": {"Cs": "8 As at 3.83 Å [CsAs₈ cube]", "Cd": "4 As (2 at 2.70 and 2 at 2.86 Å) and 4 Cd at 3.18 Å [CdAs₄ tetrahedron, angles 104 to 113°]", "As1": "8 Cd at 2.86 Å", "As2": "4 Cd at 2.70 Å and 4 Cs at 3.83 Å"}, "lowest_mixture_of_other_formulas": [{"formula": "Cs2Cd5As4", "space_group": "Cmcm", "share_of_atoms": 0.688, "formation_energy_eV_per_atom": -0.433, "structure_is_by_analogy": true}, {"formula": "Cd3As2", "space_group": "I4_1/acd", "share_of_atoms": 0.312, "formation_energy_eV_per_atom": -0.152, "structure_is_from": "the Materials Project"}], "energy_above_that_mixture_meV_per_atom": -12}, "measured": ["Measured at 200 K: a = 4.499 Å and c = 10.787 Å (He et al., Inorganic Chemistry, 2011; COD 4326065). The relaxed volume is the same. In the measured cell, the relaxed fractional coordinates put every atom within 0.01 Å of its measured place.", "Measured: volume 27.29 Å³/atom (200 K, diffraction)."], "notes_on_the_results": {"notes": ["With a gap as narrow as this crystal's, r²SCAN+rVV10 can put the wrong valley lowest, as it does in Ge.", "Through its 4 As, Cd shares edges with 5 Cd, and corners with 10 Cd (Cd–As–Cd 104 to 180°). That count leaves out Cs.", "An estimate puts this formula's other structure higher. It rests on a stored DFT result in the DFT code's r²SCAN, shifted by a fit to the scale of the DFT code's r²SCAN+rVV10. Only the shift depends on a structure that a learned potential relaxed. The nearest is in space group R-3m, and is estimated to lie about 10 meV per atom higher.", "The relaxed crystal is itself among the listed phases, one from the Materials Project, and the Materials Project or the COD lists a sample in its space group.", "No moments survive from a start with parallel spins.", "The band gap is direct, at Γ.", "At its size, the gap in r²SCAN+rVV10 is typically 20 to 40% too narrow, by our tests, and can be under half the real one."]}, "run_times": {"relaxation_and_ground_state": ["r²SCAN+rVV10 single point, 3 runs (8 atoms): from 10 s (75 k-points, spin-polarised) to 13 s (196 k-points) on 4 vCPUs (AMD EPYC), summing to 35 s.", "r²SCAN+rVV10 relaxation (8 atoms, 100 k-points, 5 steps): 19 s on 4 vCPUs (AMD EPYC).", "r²SCAN+rVV10 single point with band energies, 2 runs (8 atoms, 100 k-points): 11 s (bands at 3 k-points) and 19 s (bands at 72 k-points) on 4 vCPUs (AMD EPYC).", "Together these used 5.6 vCPU-minutes."]}}